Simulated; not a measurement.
{"formula": "SrCaSn2P2", "space_group": "P4mm", "property": "optical response and colour of a metal", "method": {"name": "r²SCAN+rVV10", "program": "dft", "known_error": "In our tests on 21 metals, its reflectance near 633 nm missed the measured one by 4 percentage points in the median, but by 19 to 28 in copper, TiN and AuAl₂, and in an earlier test by 38 in VN."}, "notes": ["The spectrum is that of independent particles, without local fields or spin–orbit coupling. The free electrons' damping isn't calculated, but taken as 0.1 eV. The transitions between bands are smeared by 0.1 eV, and their lifetimes, which would smooth peaks and dips, are left out.", "A reflectance is a flat surface's at normal incidence, and the colour is that of its mirror reflection in daylight. They and ε are means over polarisations. The film is free-standing and has that mean ε, and the sunlight is AM1.5G. The sphere is far smaller than the wavelength, and a value for a range is a mean over photon energy. The dip is the lowest clear local minimum from 390 to 750 nm, and its place is only rough.", "The lowest plasmon is taken as the first energy at which ε₁ rises through zero with an ε₂ under 2, or under 5 if that zero is sharp. The strongest peak of energy loss can lie far higher. Over 8 eV ε₁ often grazes zero, so the plasmon can be many eV wide, and another zero could have counted. Its energy hasn't been tested against measurement."], "structure": {"cell": {"a": 4.266, "c": 8.847}, "sites": [["Sr", "1a", 0, 0, 0], ["Ca", "1b", 0.5, 0.5, 0.3262], ["Sn", "1a", 0, 0, 0.616], ["Sn", "1b", 0.5, 0.5, 0.7175], ["P", "1a", 0, 0, 0.3393], ["P", "1b", 0.5, 0.5, 0.9965]], "relaxed_in": "r²SCAN+rVV10", "starting_structure": "a calculated one from the Open Quantum Materials Database"}, "values": {"unscreened_plasma_energy_of_free_electrons_eV": 4.29, "least_unscreened_plasma_energy_over_polarisations_eV": 1.86, "polarisation_of_plasmon_and_onset": "across c", "lowest_plasmon_eV": 14.01, "interband_onset_eV": null, "reflectance_percent": {"450 nm": 34, "550 nm": 42, "633 nm": 40, "650 nm": 37}, "permittivity_at_633_nm": {"ε1": 7.6, "ε2": 8.6}, "dip_in_reflectance": {"wavelength_nm": 410, "reflectance_percent": 30}, "interband_ε2": {"0.5 eV": 2.3, "0.75 eV": 2.2, "1 eV": 3.7, "1.25 eV": 10, "1.5 eV": 6.9, "2 eV": 8.9, "3 eV": 7.8, "5 eV": 9.8}, "colour_CIELAB": {"L*": 70, "a*": -3, "b*": 9, "C*": 9}, "sunlight_absorbed_by_an_opaque_piece_percent": 54, "daylight_through_a_10_nm_film_percent": 42, "width_of_hyperbolic_range_eV": 0.53, "absorption_of_a_small_sphere_in_water_um2_per_um3": {"400 to 700 nm": 21, "700 to 1350 nm": 11}, "mean_interband_ε2_from_800_to_2500_nm": 5.4}, "ground_state": {"method": "r²SCAN+rVV10", "program": "dft", "energy_above_hull_meV_per_atom": 13, "magnetic_order": "none"}, "notes_on_the_results": {"notes": ["The free electrons' plasma energy is 4.29 eV (5.1 across c and 1.9 along c). The plasmon is given for light polarised across c, where the crystal conducts best. That polarisation's ε₁ first rises through zero at 1.75 eV, but with an ε₂ of 5.0 that is too damped to count as a plasmon. The lowest zero that is sharp, or has little loss, is the plasmon at 14.01 eV.", "Up to 8 eV, the mean ε₂ of the transitions between bands has local peaks of 11 at 1.3 eV, 10 at 2.5 eV and 11 at 4.3 eV. For light polarised across c, the ε₂ of the transitions between bands is already over 1 at 0.3 eV, the lowest energy that is looked at, so no onset is given. A clear window, in which it stays under 1 just above the plasmon, is looked for only where the plasmon lies under 5 eV.", "Between 0.5 and 5 eV, a small sphere of it in water absorbs with its most prominent peak at 1.68 eV, where its cross-section for each volume is 24 μm² per μm³ and ε is −2.5 + 5.0i for the polarisation that absorbs most. By 5 eV that cross-section has risen further, to 45. The sphere's plasmon needs ε₁ near −3.5 and a small ε₂.", "From 0.50 eV to 1.03 eV the crystal is hyperbolic: ε₁ is negative for one polarisation and positive for another, and in both larger in size than ε₂. The loss matters least at 0.91 eV, where ε is −16 + 5.6i across c and 12 + 4.0i along c. Its lower end is set by the positive ε₁, and just beyond it ε is 2.4 + 3.1i along c. Its upper end is set by the negative ε₁, and just beyond it ε is −7.0 + 7.1i across c."]}, "run_times": {"this_property": ["r²SCAN+rVV10 single point with independent-particle optics (6 atoms, 384 k-points, 192-point k-mesh for the optics, 85 bands, k·p interpolation between the k-points): 44 s on 4 vCPUs (AMD EPYC)."]}}